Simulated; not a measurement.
{"formula": "SrPdPtSn2", "space_group": "P4/nmm", "property": "orbital make-up of the electronic states", "method": {"name": "r²SCAN, with Löwdin's projections of the states", "program": "our DFT code", "known_error": "In our tests on 61 crystals, our DFT code and VASP agreed within 0.05 eV on a centre and 1 point on a share nine times in ten, but another choice of orbitals often changes a share by 10 to 60% of itself, and typically moves a centre by 0.1 eV, or by 0.3 for an early metal's d and 0.7 for a metal's p."}, "notes": ["Our DFT code projects the states on free atoms' orbitals, made orthogonal by Löwdin's method, and our own script averages over energy, so counts and shares are approximate.", "A shell's centre is the mean energy of the middle 80% of its filled states, over all its element's atoms, and its marks are the means around their 10% and 90% points. Its count includes its share of the bonds, so a formally empty shell has one too.", "Energies are from the Fermi level, and states are counted down to −12 eV, or −17 for Sn 5s and Sn 5p. A shell may have gaps between its marks, so its centre is a mean and needn't be a level. Weight in a distant band can pull a mark far out, and the centre too.", "Densities of states are of both spins, and are converged to about 5%, except beside narrow peaks and in dips. Those at the Fermi level are averaged over about 0.1 eV, so beside a steep edge they take in its tail.", "The rest of the states lies in shells that aren't named, such as most elements' outer s, or in no orbital, as between the atoms. Most metals' empty p shells aren't projected on, so their neighbours' counts and shares take in part of that weight.", "The empty d shell of Sr is projected on for the shares, and not for the counts.", "The d shell of Sr is wide enough to take in part of the neighbours' states, so its weight at the Fermi level can be too high.", "These states are calculated without spin–orbit coupling, which would split Pt 5d and Sn 5p."], "structure": {"origin_choice": 2, "cell": {"a": 4.628, "c": 10.855}, "sites": [["Sr", "2c", 0.25, 0.25, 0.2429], ["Pd", "2c", 0.25, 0.25, 0.6313], ["Pt", "2a", 0.75, 0.25, 0], ["Sn", "2b", 0.75, 0.25, 0.5], ["Sn", "2c", 0.25, 0.25, 0.8766]], "relaxed_in": "r²SCAN", "starting_structure": "a calculated one from the Open Quantum Materials Database"}, "values": {"filled_shells": {"Pd 4d": {"electrons_per_atom": 9.4, "centre_eV": -3.33, "lower_mark_eV": -4.5, "upper_mark_eV": -2.0}, "Pt 5d": {"electrons_per_atom": 9.2, "centre_eV": -3.3, "lower_mark_eV": -4.8, "upper_mark_eV": -1.7}, "Sn 5s": {"electrons_per_atom": 1.5, "centre_eV": -7.6, "lower_mark_eV": -9.5, "upper_mark_eV": -2.0}, "Sn 5p": {"electrons_per_atom": 2.9, "centre_eV": -3.03, "lower_mark_eV": -5.7, "upper_mark_eV": -0.5}}, "states_at_the_fermi_level_per_eV_per_atom": 0.43, "mean_states_per_eV_per_atom_in_ranges_from_the_fermi_level": {"−1.5 to 0 eV": 0.49, "−0.3 to 0 eV": 0.48, "0 to 0.3 eV": 0.4, "0 to 1.5 eV": 0.39}, "shares_at_the_fermi_level_percent": {"Sn 5p": 43, "Sr 4d": 18, "Pt 5d": 15, "Pd 4d": 10, "Sn 5s": 5, "the rest": 8}, "states_at_the_fermi_level_per_eV_per_atom_of_its_element": {"Sr 4d": 0.38, "Pd 4d": 0.22, "Pt 5d": 0.32, "Sn 5s": 0.055, "Sn 5p": 0.46}}, "ground_state": {"method": "r²SCAN", "program": "our DFT code", "energy_above_hull_meV_per_atom": 34, "magnetic_order": "none"}, "notes_on_the_results": {"notes": ["Within 1.5 eV of the Fermi level the density of states, per eV and atom and averaged over about 0.1 eV, is highest (0.64) at −0.70 eV. Within 1.5 eV of the Fermi level it is lowest (0.34) at the upper end of that range."]}, "run_times": {"this_property": ["Our DFT code, r²SCAN single point with density of states, 2 runs (10 atoms, 256 k-points, 1,176-point k-mesh for the density of states): 21 to 23 s each on 16 vCPUs (AMD EPYC).", "Of these, the runs added for the analysis of the shells (methods run: r²SCAN) used 5.6 vCPU-minutes.", "Of these, the runs added for the analysis of the Fermi level (methods run: r²SCAN) used 6.1 vCPU-minutes.", "A calculation may also rest on runs that weren't added for it."]}}